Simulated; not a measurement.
{"series": "the passivants of one N vacancy (at N240, a vacancy of N) in a stack of Si₃N₄ on the polar faces of GaN, by the passivant", "what_changes": "the passivant", "about": "These values are gathered from the members' own records, and the series may have further members that aren't given here. A pair of members is compared in the methods that have both. The methods disagree on it if two put it in opposite orders, each by more than any stated margin, and it's otherwise too close to tell if one is within that margin. Signs are counted likewise. A percentage is null where the mean size is within the margin. Agreement between methods doesn't show that they're right.", "quantities": [{"quantity": "the binding energy against the free atoms or radicals, in eV, with the Fermi level at mid-gap in GaN", "methods_and_checks": ["Plane-wave PAW DFT, with waves that fade out about a cutoff of 510 eV and end at 561, the one k-point (¼, ¼, ¼) and 0.01 eV of Gaussian smearing. The meta-GGA r²SCAN and the screened hybrid HSE06 each relaxed all the atoms, at a fixed lattice. The learned potential PET-MAD proposed the forms. Each defect is in its lowest held charge, and a group such as OH is whole unless a note says otherwise. A layer's band edges are calculated apart, in the same functional on a k-mesh, and lined up by the potential at its inner atoms. They are the bulk material's, and lack a thin layer's confinement, though a monolayer's are those of the lone sheet. A crystal's have r²SCAN's shift from spin–orbit coupling, which nothing else has, and a glass's lie in the tails of its bands. Against 10 measured activation energies of H₂'s reaction with dangling bonds and of the H's loss, with zero-point terms, HSE06 was 0.35 eV off on average (16% of their size). That missed our marks, but beat predicting no change between like cases. The others' mean misses were: HISS 0.36 eV (17%), r²SCAN 0.39 eV (18%). At the Si and Ge of a channel, its barriers counted from H₂ in the gas were on average 0.33 eV too low (21%), and its energies to free an H atom 0.48 eV too high (18%). Some of the measured barriers count from H₂ dissolved in the oxide, which could move that first error by 0.1 eV (6%) either way. Those are all in Si, SiGe, SiC or SiO₂, and no other material's, passivant's or step's energy was checked. r²SCAN's anharmonic X–H stretches were on average 2.6% from 12 measured ones, some of them on free surfaces. That failed our check, as it did no better between like cases than predicting no change. Against 10 measured levels of dangling bonds at Si and SiC under SiO₂, HSE06 was 0.58 eV off on average (28% of the gap). That failed our check, as it did no better between like cases than predicting no change. On Si its +1/0 levels were on average 0.31 eV too low (28%), and its 0/−1 levels 0.13 eV too high (12%). On SiC those of a C adatom over a second-layer C, which may not be the measured centre, were 2.01 eV too high (62%). On the hollow site, which was tried afterwards, its +1/0 level was 0.43 eV too low (13%), and its 0/−1 level 0.92 eV too high (28%). Against 46 measured levels of main-group defects in bulk crystals, placed in the middle of such stacks' channels, HSE06 gave a value for 43, and was 0.13 eV off on average (7% of the gap). That missed our marks, but beat predicting no change between like cases. Against 24 measured levels of transition metals placed likewise, HSE06 was 0.18 eV off on average (13% of the gap). That passed our check. Against 9 measured levels in insulators, which are less surely assigned, HSE06 gave a value for 7, and was 0.54 eV off on average (8% of the insulator's calculated gap), mostly too low. That missed our marks, but beat predicting no change between like cases. Against 36 measured valence offsets at insulators, HSE06 was 0.73 eV off on average (36% of their size), mostly too low. That missed our marks, but beat predicting no change between like cases. HSE06's isotropic hyperfine couplings were a median of 22% from 9 measured ones. That missed our marks, but beat predicting no change between like cases. For Si₃N₄ on the polar faces of GaN, the HSE06 barrier for holes from amorphous Si₃N₄ into GaN, at its (0001) face, is 0.10 eV (23%) over the median of 4 laboratories' measurements, which span 1.6 eV. For Si₃N₄ on the polar faces of GaN, the HSE06 barrier for holes from GaN into amorphous Si₃N₄, at its (000-1) face, is 0.51 eV (11% of the latter layer's calculated gap) under the median of 2 laboratories' measurements. At the nitride's K centre (a dangling bond on Si with three N behind it), HSE06 had the neutral's spin on that Si, as measured, at 6 of 6 sites, and the measured negative U at 2 of 6 sites (with no value at 1). The mean of its two levels was 1.22 eV too low (27% of the gap). This is no independent check. "], "members": [{"member": "2 H", "note": "At mid-gap HSE06 has the charge +1 when bare, and +1 with the passivant. In HSE06's charge +3 the passivant has left the vacancy's neighbours, and bonds only to N291 and N242. That charge's energies and levels are those of the open vacancy with the passivant beside it. In HSE06's charge +2 the passivant has left the vacancy's neighbours, and bonds only to N291 and N242. That charge's energies and levels are those of the open vacancy with the passivant beside it. Bare: In charge 0 the atoms ended in different forms in HSE06 and r²SCAN, so part of their difference is one of structure. Bare: In HSE06's charge +1, 0 and −1 one of the stack's own H atoms has left its bond (N153–H154), which makes another defect. Its energy and levels include that reaction. With the passivant: In HSE06's charge 0 the defect's rebonding has left Si194 short of a bond, about 4 Å away and 4.0 Å into the amorphous Si₃N₄ from interface 1, the Ga face, (0001), of GaN under Si₃N₄. In charge 0 an unpaired electron is centred there. A carrier on such an atom counts as staying at the defect, but the place given and the model of the images don't follow it there. With the passivant: In HSE06's charge +3 and +2 one of the stack's own H atoms has left its bond (N153–H154), which makes another defect. Its energy and levels include that reaction.", "HSE06": 5.7, "HISS": 5.79, "r²SCAN": 5.86}, {"member": "F", "note": "At mid-gap HSE06 has the charge +1 when bare, and 0 with the passivant. Bare: In charge 0 the atoms ended in different forms in HSE06 and r²SCAN, so part of their difference is one of structure. Bare: In HSE06's charge +1, 0 and −1 one of the stack's own H atoms has left its bond (N153–H154), which makes another defect. Its energy and levels include that reaction. With the passivant: In HSE06's charge +2 and +1 one of the stack's own H atoms has left its bond (N153–H154), which makes another defect. Its energy and levels include that reaction.", "HSE06": 4.77, "HISS": 4.96, "r²SCAN": 5.18}, {"member": "H", "note": "At mid-gap HSE06 has the charge +1 when bare, and 0 with the passivant. In HSE06's charge +2 the passivant has left the vacancy's neighbours, and bonds only to N276. That charge's energies and levels are those of the open vacancy with the passivant beside it. In HSE06's charge +1 the passivant has left the vacancy's neighbours, and bonds only to N291. The stack's own H159 lies within 1.2 Å of the vacant site, so that charge's energies and levels aren't those of an open vacancy. In HSE06's charge 0 the passivant has left the vacancy's neighbours, and bonds only to N291. The stack's own H159 lies within 1.2 Å of the vacant site, so that charge's energies and levels aren't those of an open vacancy. Bare: In charge 0 the atoms ended in different forms in HSE06 and r²SCAN, so part of their difference is one of structure. Bare: In HSE06's charge +1, 0 and −1 one of the stack's own H atoms has left its bond (N153–H154), which makes another defect. Its energy and levels include that reaction. With the passivant: In charge +2 the atoms ended in different forms in HSE06 and r²SCAN, so part of their difference is one of structure. With the passivant: In HSE06's charge +2, +1 and 0 one of the stack's own H atoms has left its bond (N153–H154, Ga136–H159 and N185–H186), which makes another defect. Its energy and levels include that reaction.", "HISS": 2.81}, {"member": "O", "note": "At mid-gap HSE06 has the charge +1 when bare, and +1 with the passivant. Bare: In charge 0 the atoms ended in different forms in HSE06 and r²SCAN, so part of their difference is one of structure. Bare: In HSE06's charge +1, 0 and −1 one of the stack's own H atoms has left its bond (N153–H154), which makes another defect. Its energy and levels include that reaction. With the passivant: In HSE06's charge +1 one of the stack's own H atoms has left its bond (N153–H154), which makes another defect. Its energy and levels include that reaction.", "HSE06": 7.68, "HISS": 7.94, "r²SCAN": 7.95}]}, {"quantity": "the energy that passivation takes up, in eV, with atoms exchanged with their elements and the Fermi level at mid-gap in GaN", "methods_and_checks": ["Plane-wave PAW DFT, with waves that fade out about a cutoff of 510 eV and end at 561, the one k-point (¼, ¼, ¼) and 0.01 eV of Gaussian smearing. The meta-GGA r²SCAN and the screened hybrid HSE06 each relaxed all the atoms, at a fixed lattice. The learned potential PET-MAD proposed the forms. Each defect is in its lowest held charge, and a group such as OH is whole unless a note says otherwise. A layer's band edges are calculated apart, in the same functional on a k-mesh, and lined up by the potential at its inner atoms. They are the bulk material's, and lack a thin layer's confinement, though a monolayer's are those of the lone sheet. A crystal's have r²SCAN's shift from spin–orbit coupling, which nothing else has, and a glass's lie in the tails of its bands. Against 10 measured activation energies of H₂'s reaction with dangling bonds and of the H's loss, with zero-point terms, HSE06 was 0.35 eV off on average (16% of their size). That missed our marks, but beat predicting no change between like cases. The others' mean misses were: HISS 0.36 eV (17%), r²SCAN 0.39 eV (18%). At the Si and Ge of a channel, its barriers counted from H₂ in the gas were on average 0.33 eV too low (21%), and its energies to free an H atom 0.48 eV too high (18%). Some of the measured barriers count from H₂ dissolved in the oxide, which could move that first error by 0.1 eV (6%) either way. Those are all in Si, SiGe, SiC or SiO₂, and no other material's, passivant's or step's energy was checked. r²SCAN's anharmonic X–H stretches were on average 2.6% from 12 measured ones, some of them on free surfaces. That failed our check, as it did no better between like cases than predicting no change. Against 10 measured levels of dangling bonds at Si and SiC under SiO₂, HSE06 was 0.58 eV off on average (28% of the gap). That failed our check, as it did no better between like cases than predicting no change. On Si its +1/0 levels were on average 0.31 eV too low (28%), and its 0/−1 levels 0.13 eV too high (12%). On SiC those of a C adatom over a second-layer C, which may not be the measured centre, were 2.01 eV too high (62%). On the hollow site, which was tried afterwards, its +1/0 level was 0.43 eV too low (13%), and its 0/−1 level 0.92 eV too high (28%). Against 46 measured levels of main-group defects in bulk crystals, placed in the middle of such stacks' channels, HSE06 gave a value for 43, and was 0.13 eV off on average (7% of the gap). That missed our marks, but beat predicting no change between like cases. Against 24 measured levels of transition metals placed likewise, HSE06 was 0.18 eV off on average (13% of the gap). That passed our check. Against 9 measured levels in insulators, which are less surely assigned, HSE06 gave a value for 7, and was 0.54 eV off on average (8% of the insulator's calculated gap), mostly too low. That missed our marks, but beat predicting no change between like cases. Against 36 measured valence offsets at insulators, HSE06 was 0.73 eV off on average (36% of their size), mostly too low. That missed our marks, but beat predicting no change between like cases. HSE06's isotropic hyperfine couplings were a median of 22% from 9 measured ones. That missed our marks, but beat predicting no change between like cases. For Si₃N₄ on the polar faces of GaN, the HSE06 barrier for holes from amorphous Si₃N₄ into GaN, at its (0001) face, is 0.10 eV (23%) over the median of 4 laboratories' measurements, which span 1.6 eV. For Si₃N₄ on the polar faces of GaN, the HSE06 barrier for holes from GaN into amorphous Si₃N₄, at its (000-1) face, is 0.51 eV (11% of the latter layer's calculated gap) under the median of 2 laboratories' measurements. At the nitride's K centre (a dangling bond on Si with three N behind it), HSE06 had the neutral's spin on that Si, as measured, at 6 of 6 sites, and the measured negative U at 2 of 6 sites (with no value at 1). The mean of its two levels was 1.22 eV too low (27% of the gap). This is no independent check. "], "members": [{"member": "2 H", "note": "At mid-gap HSE06 has the charge +1 when bare, and +1 with the passivant. In HSE06's charge +3 the passivant has left the vacancy's neighbours, and bonds only to N291 and N242. That charge's energies and levels are those of the open vacancy with the passivant beside it. In HSE06's charge +2 the passivant has left the vacancy's neighbours, and bonds only to N291 and N242. That charge's energies and levels are those of the open vacancy with the passivant beside it. Bare: In charge 0 the atoms ended in different forms in HSE06 and r²SCAN, so part of their difference is one of structure. Bare: In HSE06's charge +1, 0 and −1 one of the stack's own H atoms has left its bond (N153–H154), which makes another defect. Its energy and levels include that reaction. With the passivant: In HSE06's charge 0 the defect's rebonding has left Si194 short of a bond, about 4 Å away and 4.0 Å into the amorphous Si₃N₄ from interface 1, the Ga face, (0001), of GaN under Si₃N₄. In charge 0 an unpaired electron is centred there. A carrier on such an atom counts as staying at the defect, but the place given and the model of the images don't follow it there. With the passivant: In HSE06's charge +3 and +2 one of the stack's own H atoms has left its bond (N153–H154), which makes another defect. Its energy and levels include that reaction.", "HSE06": -1.17, "HISS": -1.27, "r²SCAN": -1.19}, {"member": "F", "note": "At mid-gap HSE06 has the charge +1 when bare, and 0 with the passivant. Bare: In charge 0 the atoms ended in different forms in HSE06 and r²SCAN, so part of their difference is one of structure. Bare: In HSE06's charge +1, 0 and −1 one of the stack's own H atoms has left its bond (N153–H154), which makes another defect. Its energy and levels include that reaction. With the passivant: In HSE06's charge +2 and +1 one of the stack's own H atoms has left its bond (N153–H154), which makes another defect. Its energy and levels include that reaction.", "HSE06": -3.99, "HISS": -4.31, "r²SCAN": -4.33}, {"member": "H", "note": "At mid-gap HSE06 has the charge +1 when bare, and 0 with the passivant. In HSE06's charge +2 the passivant has left the vacancy's neighbours, and bonds only to N276. That charge's energies and levels are those of the open vacancy with the passivant beside it. In HSE06's charge +1 the passivant has left the vacancy's neighbours, and bonds only to N291. The stack's own H159 lies within 1.2 Å of the vacant site, so that charge's energies and levels aren't those of an open vacancy. In HSE06's charge 0 the passivant has left the vacancy's neighbours, and bonds only to N291. The stack's own H159 lies within 1.2 Å of the vacant site, so that charge's energies and levels aren't those of an open vacancy. Bare: In charge 0 the atoms ended in different forms in HSE06 and r²SCAN, so part of their difference is one of structure. Bare: In HSE06's charge +1, 0 and −1 one of the stack's own H atoms has left its bond (N153–H154), which makes another defect. Its energy and levels include that reaction. With the passivant: In charge +2 the atoms ended in different forms in HSE06 and r²SCAN, so part of their difference is one of structure. With the passivant: In HSE06's charge +2, +1 and 0 one of the stack's own H atoms has left its bond (N153–H154, Ga136–H159 and N185–H186), which makes another defect. Its energy and levels include that reaction."}, {"member": "O", "note": "At mid-gap HSE06 has the charge +1 when bare, and +1 with the passivant. Bare: In charge 0 the atoms ended in different forms in HSE06 and r²SCAN, so part of their difference is one of structure. Bare: In HSE06's charge +1, 0 and −1 one of the stack's own H atoms has left its bond (N153–H154), which makes another defect. Its energy and levels include that reaction. With the passivant: In HSE06's charge +1 one of the stack's own H atoms has left its bond (N153–H154), which makes another defect. Its energy and levels include that reaction.", "HSE06": -4.97, "HISS": -5.41, "r²SCAN": -5.12}]}, {"quantity": "the level +2/+1 with the passivant, in eV over the valence edge of GaN", "methods_and_checks": ["Plane-wave PAW DFT, with waves that fade out about a cutoff of 510 eV and end at 561, the one k-point (¼, ¼, ¼) and 0.01 eV of Gaussian smearing. The meta-GGA r²SCAN and the screened hybrid HSE06 each relaxed all the atoms, at a fixed lattice. The learned potential PET-MAD proposed the forms. Each defect is in its lowest held charge, and a group such as OH is whole unless a note says otherwise. A layer's band edges are calculated apart, in the same functional on a k-mesh, and lined up by the potential at its inner atoms. They are the bulk material's, and lack a thin layer's confinement, though a monolayer's are those of the lone sheet. A crystal's have r²SCAN's shift from spin–orbit coupling, which nothing else has, and a glass's lie in the tails of its bands. Against 10 measured activation energies of H₂'s reaction with dangling bonds and of the H's loss, with zero-point terms, HSE06 was 0.35 eV off on average (16% of their size). That missed our marks, but beat predicting no change between like cases. The others' mean misses were: HISS 0.36 eV (17%), r²SCAN 0.39 eV (18%). At the Si and Ge of a channel, its barriers counted from H₂ in the gas were on average 0.33 eV too low (21%), and its energies to free an H atom 0.48 eV too high (18%). Some of the measured barriers count from H₂ dissolved in the oxide, which could move that first error by 0.1 eV (6%) either way. Those are all in Si, SiGe, SiC or SiO₂, and no other material's, passivant's or step's energy was checked. r²SCAN's anharmonic X–H stretches were on average 2.6% from 12 measured ones, some of them on free surfaces. That failed our check, as it did no better between like cases than predicting no change. Against 10 measured levels of dangling bonds at Si and SiC under SiO₂, HSE06 was 0.58 eV off on average (28% of the gap). That failed our check, as it did no better between like cases than predicting no change. On Si its +1/0 levels were on average 0.31 eV too low (28%), and its 0/−1 levels 0.13 eV too high (12%). On SiC those of a C adatom over a second-layer C, which may not be the measured centre, were 2.01 eV too high (62%). On the hollow site, which was tried afterwards, its +1/0 level was 0.43 eV too low (13%), and its 0/−1 level 0.92 eV too high (28%). Against 46 measured levels of main-group defects in bulk crystals, placed in the middle of such stacks' channels, HSE06 gave a value for 43, and was 0.13 eV off on average (7% of the gap). That missed our marks, but beat predicting no change between like cases. Against 24 measured levels of transition metals placed likewise, HSE06 was 0.18 eV off on average (13% of the gap). That passed our check. Against 9 measured levels in insulators, which are less surely assigned, HSE06 gave a value for 7, and was 0.54 eV off on average (8% of the insulator's calculated gap), mostly too low. That missed our marks, but beat predicting no change between like cases. Against 36 measured valence offsets at insulators, HSE06 was 0.73 eV off on average (36% of their size), mostly too low. That missed our marks, but beat predicting no change between like cases. HSE06's isotropic hyperfine couplings were a median of 22% from 9 measured ones. That missed our marks, but beat predicting no change between like cases. For Si₃N₄ on the polar faces of GaN, the HSE06 barrier for holes from amorphous Si₃N₄ into GaN, at its (0001) face, is 0.10 eV (23%) over the median of 4 laboratories' measurements, which span 1.6 eV. For Si₃N₄ on the polar faces of GaN, the HSE06 barrier for holes from GaN into amorphous Si₃N₄, at its (000-1) face, is 0.51 eV (11% of the latter layer's calculated gap) under the median of 2 laboratories' measurements. At the nitride's K centre (a dangling bond on Si with three N behind it), HSE06 had the neutral's spin on that Si, as measured, at 6 of 6 sites, and the measured negative U at 2 of 6 sites (with no value at 1). The mean of its two levels was 1.22 eV too low (27% of the gap). This is no independent check. "], "members": [{"member": "2 H", "note": "In HSE06 these two charges are never the lowest together. In HSE06's charge +3 the passivant has left the vacancy's neighbours, and bonds only to N291 and N242. That charge's energies and levels are those of the open vacancy with the passivant beside it. In HSE06's charge +2 the passivant has left the vacancy's neighbours, and bonds only to N291 and N242. That charge's energies and levels are those of the open vacancy with the passivant beside it. Bare: In charge 0 the atoms ended in different forms in HSE06 and r²SCAN, so part of their difference is one of structure. Bare: In HSE06's charge +1, 0 and −1 one of the stack's own H atoms has left its bond (N153–H154), which makes another defect. Its energy and levels include that reaction. With the passivant: In HSE06's charge 0 the defect's rebonding has left Si194 short of a bond, about 4 Å away and 4.0 Å into the amorphous Si₃N₄ from interface 1, the Ga face, (0001), of GaN under Si₃N₄. In charge 0 an unpaired electron is centred there. A carrier on such an atom counts as staying at the defect, but the place given and the model of the images don't follow it there. With the passivant: In HSE06's charge +3 and +2 one of the stack's own H atoms has left its bond (N153–H154), which makes another defect. Its energy and levels include that reaction.", "HSE06": 0.35, "HISS": 0.63, "TASK": -0.52, "r²SCAN": -0.2}, {"member": "F", "note": "In HSE06 these two charges are never the lowest together. Bare: In charge 0 the atoms ended in different forms in HSE06 and r²SCAN, so part of their difference is one of structure. Bare: In HSE06's charge +1, 0 and −1 one of the stack's own H atoms has left its bond (N153–H154), which makes another defect. Its energy and levels include that reaction. With the passivant: In HSE06's charge +2 and +1 one of the stack's own H atoms has left its bond (N153–H154), which makes another defect. Its energy and levels include that reaction.", "HISS": 2.57, "TASK": 1.66, "r²SCAN": 1.38}, {"member": "H", "note": "In HSE06 these two charges are never the lowest together. In HSE06's charge +2 the passivant has left the vacancy's neighbours, and bonds only to N276. That charge's energies and levels are those of the open vacancy with the passivant beside it. In HSE06's charge +1 the passivant has left the vacancy's neighbours, and bonds only to N291. The stack's own H159 lies within 1.2 Å of the vacant site, so that charge's energies and levels aren't those of an open vacancy. In HSE06's charge 0 the passivant has left the vacancy's neighbours, and bonds only to N291. The stack's own H159 lies within 1.2 Å of the vacant site, so that charge's energies and levels aren't those of an open vacancy. Bare: In charge 0 the atoms ended in different forms in HSE06 and r²SCAN, so part of their difference is one of structure. Bare: In HSE06's charge +1, 0 and −1 one of the stack's own H atoms has left its bond (N153–H154), which makes another defect. Its energy and levels include that reaction. With the passivant: In charge +2 the atoms ended in different forms in HSE06 and r²SCAN, so part of their difference is one of structure. With the passivant: In HSE06's charge +2, +1 and 0 one of the stack's own H atoms has left its bond (N153–H154, Ga136–H159 and N185–H186), which makes another defect. Its energy and levels include that reaction."}]}, {"quantity": "the level +1/0 with the passivant, in eV over the valence edge of GaN", "methods_and_checks": ["Plane-wave PAW DFT, with waves that fade out about a cutoff of 510 eV and end at 561, the one k-point (¼, ¼, ¼) and 0.01 eV of Gaussian smearing. The meta-GGA r²SCAN and the screened hybrid HSE06 each relaxed all the atoms, at a fixed lattice. The learned potential PET-MAD proposed the forms. Each defect is in its lowest held charge, and a group such as OH is whole unless a note says otherwise. A layer's band edges are calculated apart, in the same functional on a k-mesh, and lined up by the potential at its inner atoms. They are the bulk material's, and lack a thin layer's confinement, though a monolayer's are those of the lone sheet. A crystal's have r²SCAN's shift from spin–orbit coupling, which nothing else has, and a glass's lie in the tails of its bands. Against 10 measured activation energies of H₂'s reaction with dangling bonds and of the H's loss, with zero-point terms, HSE06 was 0.35 eV off on average (16% of their size). That missed our marks, but beat predicting no change between like cases. The others' mean misses were: HISS 0.36 eV (17%), r²SCAN 0.39 eV (18%). At the Si and Ge of a channel, its barriers counted from H₂ in the gas were on average 0.33 eV too low (21%), and its energies to free an H atom 0.48 eV too high (18%). Some of the measured barriers count from H₂ dissolved in the oxide, which could move that first error by 0.1 eV (6%) either way. Those are all in Si, SiGe, SiC or SiO₂, and no other material's, passivant's or step's energy was checked. r²SCAN's anharmonic X–H stretches were on average 2.6% from 12 measured ones, some of them on free surfaces. That failed our check, as it did no better between like cases than predicting no change. Against 10 measured levels of dangling bonds at Si and SiC under SiO₂, HSE06 was 0.58 eV off on average (28% of the gap). That failed our check, as it did no better between like cases than predicting no change. On Si its +1/0 levels were on average 0.31 eV too low (28%), and its 0/−1 levels 0.13 eV too high (12%). On SiC those of a C adatom over a second-layer C, which may not be the measured centre, were 2.01 eV too high (62%). On the hollow site, which was tried afterwards, its +1/0 level was 0.43 eV too low (13%), and its 0/−1 level 0.92 eV too high (28%). Against 46 measured levels of main-group defects in bulk crystals, placed in the middle of such stacks' channels, HSE06 gave a value for 43, and was 0.13 eV off on average (7% of the gap). That missed our marks, but beat predicting no change between like cases. Against 24 measured levels of transition metals placed likewise, HSE06 was 0.18 eV off on average (13% of the gap). That passed our check. Against 9 measured levels in insulators, which are less surely assigned, HSE06 gave a value for 7, and was 0.54 eV off on average (8% of the insulator's calculated gap), mostly too low. That missed our marks, but beat predicting no change between like cases. Against 36 measured valence offsets at insulators, HSE06 was 0.73 eV off on average (36% of their size), mostly too low. That missed our marks, but beat predicting no change between like cases. HSE06's isotropic hyperfine couplings were a median of 22% from 9 measured ones. That missed our marks, but beat predicting no change between like cases. For Si₃N₄ on the polar faces of GaN, the HSE06 barrier for holes from amorphous Si₃N₄ into GaN, at its (0001) face, is 0.10 eV (23%) over the median of 4 laboratories' measurements, which span 1.6 eV. For Si₃N₄ on the polar faces of GaN, the HSE06 barrier for holes from GaN into amorphous Si₃N₄, at its (000-1) face, is 0.51 eV (11% of the latter layer's calculated gap) under the median of 2 laboratories' measurements. At the nitride's K centre (a dangling bond on Si with three N behind it), HSE06 had the neutral's spin on that Si, as measured, at 6 of 6 sites, and the measured negative U at 2 of 6 sites (with no value at 1). The mean of its two levels was 1.22 eV too low (27% of the gap). This is no independent check. "], "members": [{"member": "2 H", "note": "In HSE06 these two charges are never the lowest together. In HSE06's charge +3 the passivant has left the vacancy's neighbours, and bonds only to N291 and N242. That charge's energies and levels are those of the open vacancy with the passivant beside it. In HSE06's charge +2 the passivant has left the vacancy's neighbours, and bonds only to N291 and N242. That charge's energies and levels are those of the open vacancy with the passivant beside it. Bare: In charge 0 the atoms ended in different forms in HSE06 and r²SCAN, so part of their difference is one of structure. Bare: In HSE06's charge +1, 0 and −1 one of the stack's own H atoms has left its bond (N153–H154), which makes another defect. Its energy and levels include that reaction. With the passivant: In HSE06's charge 0 the defect's rebonding has left Si194 short of a bond, about 4 Å away and 4.0 Å into the amorphous Si₃N₄ from interface 1, the Ga face, (0001), of GaN under Si₃N₄. In charge 0 an unpaired electron is centred there. A carrier on such an atom counts as staying at the defect, but the place given and the model of the images don't follow it there. With the passivant: In HSE06's charge +3 and +2 one of the stack's own H atoms has left its bond (N153–H154), which makes another defect. Its energy and levels include that reaction.", "HSE06": 3.3, "HISS": 3.66, "TASK": 2.95, "r²SCAN": 2.66}, {"member": "F", "note": "In HSE06 these two charges are never the lowest together. Bare: In charge 0 the atoms ended in different forms in HSE06 and r²SCAN, so part of their difference is one of structure. Bare: In HSE06's charge +1, 0 and −1 one of the stack's own H atoms has left its bond (N153–H154), which makes another defect. Its energy and levels include that reaction. With the passivant: In HSE06's charge +2 and +1 one of the stack's own H atoms has left its bond (N153–H154), which makes another defect. Its energy and levels include that reaction.", "HSE06": 1.01, "HISS": 1.37, "TASK": 0.53}, {"member": "H", "note": "In HSE06 these two charges are never the lowest together. In HSE06's charge +2 the passivant has left the vacancy's neighbours, and bonds only to N276. That charge's energies and levels are those of the open vacancy with the passivant beside it. In HSE06's charge +1 the passivant has left the vacancy's neighbours, and bonds only to N291. The stack's own H159 lies within 1.2 Å of the vacant site, so that charge's energies and levels aren't those of an open vacancy. In HSE06's charge 0 the passivant has left the vacancy's neighbours, and bonds only to N291. The stack's own H159 lies within 1.2 Å of the vacant site, so that charge's energies and levels aren't those of an open vacancy. Bare: In charge 0 the atoms ended in different forms in HSE06 and r²SCAN, so part of their difference is one of structure. Bare: In HSE06's charge +1, 0 and −1 one of the stack's own H atoms has left its bond (N153–H154), which makes another defect. Its energy and levels include that reaction. With the passivant: In charge +2 the atoms ended in different forms in HSE06 and r²SCAN, so part of their difference is one of structure. With the passivant: In HSE06's charge +2, +1 and 0 one of the stack's own H atoms has left its bond (N153–H154, Ga136–H159 and N185–H186), which makes another defect. Its energy and levels include that reaction.", "TASK": 0.3}, {"member": "O", "note": "In HSE06 these two charges are never the lowest together. Bare: In charge 0 the atoms ended in different forms in HSE06 and r²SCAN, so part of their difference is one of structure. Bare: In HSE06's charge +1, 0 and −1 one of the stack's own H atoms has left its bond (N153–H154), which makes another defect. Its energy and levels include that reaction. With the passivant: In HSE06's charge +1 one of the stack's own H atoms has left its bond (N153–H154), which makes another defect. Its energy and levels include that reaction.", "HSE06": 3.17, "HISS": 3.6, "TASK": 2.7, "r²SCAN": 2.5}]}, {"quantity": "the level +1/−1 with the passivant, in eV over the valence edge of GaN", "methods_and_checks": ["Plane-wave PAW DFT, with waves that fade out about a cutoff of 510 eV and end at 561, the one k-point (¼, ¼, ¼) and 0.01 eV of Gaussian smearing. The meta-GGA r²SCAN and the screened hybrid HSE06 each relaxed all the atoms, at a fixed lattice. The learned potential PET-MAD proposed the forms. Each defect is in its lowest held charge, and a group such as OH is whole unless a note says otherwise. A layer's band edges are calculated apart, in the same functional on a k-mesh, and lined up by the potential at its inner atoms. They are the bulk material's, and lack a thin layer's confinement, though a monolayer's are those of the lone sheet. A crystal's have r²SCAN's shift from spin–orbit coupling, which nothing else has, and a glass's lie in the tails of its bands. Against 10 measured activation energies of H₂'s reaction with dangling bonds and of the H's loss, with zero-point terms, HSE06 was 0.35 eV off on average (16% of their size). That missed our marks, but beat predicting no change between like cases. The others' mean misses were: HISS 0.36 eV (17%), r²SCAN 0.39 eV (18%). At the Si and Ge of a channel, its barriers counted from H₂ in the gas were on average 0.33 eV too low (21%), and its energies to free an H atom 0.48 eV too high (18%). Some of the measured barriers count from H₂ dissolved in the oxide, which could move that first error by 0.1 eV (6%) either way. Those are all in Si, SiGe, SiC or SiO₂, and no other material's, passivant's or step's energy was checked. r²SCAN's anharmonic X–H stretches were on average 2.6% from 12 measured ones, some of them on free surfaces. That failed our check, as it did no better between like cases than predicting no change. Against 10 measured levels of dangling bonds at Si and SiC under SiO₂, HSE06 was 0.58 eV off on average (28% of the gap). That failed our check, as it did no better between like cases than predicting no change. On Si its +1/0 levels were on average 0.31 eV too low (28%), and its 0/−1 levels 0.13 eV too high (12%). On SiC those of a C adatom over a second-layer C, which may not be the measured centre, were 2.01 eV too high (62%). On the hollow site, which was tried afterwards, its +1/0 level was 0.43 eV too low (13%), and its 0/−1 level 0.92 eV too high (28%). Against 46 measured levels of main-group defects in bulk crystals, placed in the middle of such stacks' channels, HSE06 gave a value for 43, and was 0.13 eV off on average (7% of the gap). That missed our marks, but beat predicting no change between like cases. Against 24 measured levels of transition metals placed likewise, HSE06 was 0.18 eV off on average (13% of the gap). That passed our check. Against 9 measured levels in insulators, which are less surely assigned, HSE06 gave a value for 7, and was 0.54 eV off on average (8% of the insulator's calculated gap), mostly too low. That missed our marks, but beat predicting no change between like cases. Against 36 measured valence offsets at insulators, HSE06 was 0.73 eV off on average (36% of their size), mostly too low. That missed our marks, but beat predicting no change between like cases. HSE06's isotropic hyperfine couplings were a median of 22% from 9 measured ones. That missed our marks, but beat predicting no change between like cases. For Si₃N₄ on the polar faces of GaN, the HSE06 barrier for holes from amorphous Si₃N₄ into GaN, at its (0001) face, is 0.10 eV (23%) over the median of 4 laboratories' measurements, which span 1.6 eV. For Si₃N₄ on the polar faces of GaN, the HSE06 barrier for holes from GaN into amorphous Si₃N₄, at its (000-1) face, is 0.51 eV (11% of the latter layer's calculated gap) under the median of 2 laboratories' measurements. At the nitride's K centre (a dangling bond on Si with three N behind it), HSE06 had the neutral's spin on that Si, as measured, at 6 of 6 sites, and the measured negative U at 2 of 6 sites (with no value at 1). The mean of its two levels was 1.22 eV too low (27% of the gap). This is no independent check. "], "members": [{"member": "2 H", "note": "In HSE06's charge +3 the passivant has left the vacancy's neighbours, and bonds only to N291 and N242. That charge's energies and levels are those of the open vacancy with the passivant beside it. In HSE06's charge +2 the passivant has left the vacancy's neighbours, and bonds only to N291 and N242. That charge's energies and levels are those of the open vacancy with the passivant beside it. Bare: In charge 0 the atoms ended in different forms in HSE06 and r²SCAN, so part of their difference is one of structure. Bare: In HSE06's charge +1, 0 and −1 one of the stack's own H atoms has left its bond (N153–H154), which makes another defect. Its energy and levels include that reaction. With the passivant: In HSE06's charge 0 the defect's rebonding has left Si194 short of a bond, about 4 Å away and 4.0 Å into the amorphous Si₃N₄ from interface 1, the Ga face, (0001), of GaN under Si₃N₄. In charge 0 an unpaired electron is centred there. A carrier on such an atom counts as staying at the defect, but the place given and the model of the images don't follow it there. With the passivant: In HSE06's charge +3 and +2 one of the stack's own H atoms has left its bond (N153–H154), which makes another defect. Its energy and levels include that reaction.", "HSE06": 2.78, "HISS": 3.14, "TASK": 2.33, "r²SCAN": 2.17}, {"member": "O", "note": "Bare: In charge 0 the atoms ended in different forms in HSE06 and r²SCAN, so part of their difference is one of structure. Bare: In HSE06's charge +1, 0 and −1 one of the stack's own H atoms has left its bond (N153–H154), which makes another defect. Its energy and levels include that reaction. With the passivant: In HSE06's charge +1 one of the stack's own H atoms has left its bond (N153–H154), which makes another defect. Its energy and levels include that reaction.", "HSE06": 2.62, "HISS": 3.12, "TASK": 2.2, "r²SCAN": 1.97}], "agreement": {"margin": 0.05, "HISS against HSE06": {"on_each_member's_sign": {"agree": 2, "disagree": 0}, "on_each_pair's_order": {"agree": 0, "disagree": 0, "too_close_to_tell": 1}, "mean_difference": 0.43, "mean_absolute_difference_as_percent_of_the_mean_size": 15.9, "mean_absolute_difference_in_changes_between_members_as_percent_of_their_mean_size": 87.5}, "TASK against HSE06": {"on_each_member's_sign": {"agree": 2, "disagree": 0}, "on_each_pair's_order": {"agree": 1, "disagree": 0}, "mean_difference": -0.435, "mean_absolute_difference_as_percent_of_the_mean_size": 16.1, "mean_absolute_difference_in_changes_between_members_as_percent_of_their_mean_size": 18.7}, "r²SCAN against HSE06": {"on_each_member's_sign": {"agree": 2, "disagree": 0}, "on_each_pair's_order": {"agree": 1, "disagree": 0}, "mean_difference": -0.63, "mean_absolute_difference_as_percent_of_the_mean_size": 23.3, "mean_absolute_difference_in_changes_between_members_as_percent_of_their_mean_size": 25.0}}}, {"quantity": "the level 0/−1 with the passivant, in eV over the valence edge of GaN", "methods_and_checks": ["Plane-wave PAW DFT, with waves that fade out about a cutoff of 510 eV and end at 561, the one k-point (¼, ¼, ¼) and 0.01 eV of Gaussian smearing. The meta-GGA r²SCAN and the screened hybrid HSE06 each relaxed all the atoms, at a fixed lattice. The learned potential PET-MAD proposed the forms. Each defect is in its lowest held charge, and a group such as OH is whole unless a note says otherwise. A layer's band edges are calculated apart, in the same functional on a k-mesh, and lined up by the potential at its inner atoms. They are the bulk material's, and lack a thin layer's confinement, though a monolayer's are those of the lone sheet. A crystal's have r²SCAN's shift from spin–orbit coupling, which nothing else has, and a glass's lie in the tails of its bands. Against 10 measured activation energies of H₂'s reaction with dangling bonds and of the H's loss, with zero-point terms, HSE06 was 0.35 eV off on average (16% of their size). That missed our marks, but beat predicting no change between like cases. The others' mean misses were: HISS 0.36 eV (17%), r²SCAN 0.39 eV (18%). At the Si and Ge of a channel, its barriers counted from H₂ in the gas were on average 0.33 eV too low (21%), and its energies to free an H atom 0.48 eV too high (18%). Some of the measured barriers count from H₂ dissolved in the oxide, which could move that first error by 0.1 eV (6%) either way. Those are all in Si, SiGe, SiC or SiO₂, and no other material's, passivant's or step's energy was checked. r²SCAN's anharmonic X–H stretches were on average 2.6% from 12 measured ones, some of them on free surfaces. That failed our check, as it did no better between like cases than predicting no change. Against 10 measured levels of dangling bonds at Si and SiC under SiO₂, HSE06 was 0.58 eV off on average (28% of the gap). That failed our check, as it did no better between like cases than predicting no change. On Si its +1/0 levels were on average 0.31 eV too low (28%), and its 0/−1 levels 0.13 eV too high (12%). On SiC those of a C adatom over a second-layer C, which may not be the measured centre, were 2.01 eV too high (62%). On the hollow site, which was tried afterwards, its +1/0 level was 0.43 eV too low (13%), and its 0/−1 level 0.92 eV too high (28%). Against 46 measured levels of main-group defects in bulk crystals, placed in the middle of such stacks' channels, HSE06 gave a value for 43, and was 0.13 eV off on average (7% of the gap). That missed our marks, but beat predicting no change between like cases. Against 24 measured levels of transition metals placed likewise, HSE06 was 0.18 eV off on average (13% of the gap). That passed our check. Against 9 measured levels in insulators, which are less surely assigned, HSE06 gave a value for 7, and was 0.54 eV off on average (8% of the insulator's calculated gap), mostly too low. That missed our marks, but beat predicting no change between like cases. Against 36 measured valence offsets at insulators, HSE06 was 0.73 eV off on average (36% of their size), mostly too low. That missed our marks, but beat predicting no change between like cases. HSE06's isotropic hyperfine couplings were a median of 22% from 9 measured ones. That missed our marks, but beat predicting no change between like cases. For Si₃N₄ on the polar faces of GaN, the HSE06 barrier for holes from amorphous Si₃N₄ into GaN, at its (0001) face, is 0.10 eV (23%) over the median of 4 laboratories' measurements, which span 1.6 eV. For Si₃N₄ on the polar faces of GaN, the HSE06 barrier for holes from GaN into amorphous Si₃N₄, at its (000-1) face, is 0.51 eV (11% of the latter layer's calculated gap) under the median of 2 laboratories' measurements. At the nitride's K centre (a dangling bond on Si with three N behind it), HSE06 had the neutral's spin on that Si, as measured, at 6 of 6 sites, and the measured negative U at 2 of 6 sites (with no value at 1). The mean of its two levels was 1.22 eV too low (27% of the gap). This is no independent check. "], "members": [{"member": "2 H", "note": "In HSE06 these two charges are never the lowest together. In HSE06's charge +3 the passivant has left the vacancy's neighbours, and bonds only to N291 and N242. That charge's energies and levels are those of the open vacancy with the passivant beside it. In HSE06's charge +2 the passivant has left the vacancy's neighbours, and bonds only to N291 and N242. That charge's energies and levels are those of the open vacancy with the passivant beside it. Bare: In charge 0 the atoms ended in different forms in HSE06 and r²SCAN, so part of their difference is one of structure. Bare: In HSE06's charge +1, 0 and −1 one of the stack's own H atoms has left its bond (N153–H154), which makes another defect. Its energy and levels include that reaction. With the passivant: In HSE06's charge 0 the defect's rebonding has left Si194 short of a bond, about 4 Å away and 4.0 Å into the amorphous Si₃N₄ from interface 1, the Ga face, (0001), of GaN under Si₃N₄. In charge 0 an unpaired electron is centred there. A carrier on such an atom counts as staying at the defect, but the place given and the model of the images don't follow it there. With the passivant: In HSE06's charge +3 and +2 one of the stack's own H atoms has left its bond (N153–H154), which makes another defect. Its energy and levels include that reaction.", "HSE06": 2.26, "HISS": 2.62, "TASK": 1.72}, {"member": "O", "note": "In HSE06 these two charges are never the lowest together. Bare: In charge 0 the atoms ended in different forms in HSE06 and r²SCAN, so part of their difference is one of structure. Bare: In HSE06's charge +1, 0 and −1 one of the stack's own H atoms has left its bond (N153–H154), which makes another defect. Its energy and levels include that reaction. With the passivant: In HSE06's charge +1 one of the stack's own H atoms has left its bond (N153–H154), which makes another defect. Its energy and levels include that reaction.", "HISS": 2.64}]}, {"quantity": "the level +2/0 with the passivant, in eV over the valence edge of GaN", "methods_and_checks": ["Plane-wave PAW DFT, with waves that fade out about a cutoff of 510 eV and end at 561, the one k-point (¼, ¼, ¼) and 0.01 eV of Gaussian smearing. The meta-GGA r²SCAN and the screened hybrid HSE06 each relaxed all the atoms, at a fixed lattice. The learned potential PET-MAD proposed the forms. Each defect is in its lowest held charge, and a group such as OH is whole unless a note says otherwise. A layer's band edges are calculated apart, in the same functional on a k-mesh, and lined up by the potential at its inner atoms. They are the bulk material's, and lack a thin layer's confinement, though a monolayer's are those of the lone sheet. A crystal's have r²SCAN's shift from spin–orbit coupling, which nothing else has, and a glass's lie in the tails of its bands. Against 10 measured activation energies of H₂'s reaction with dangling bonds and of the H's loss, with zero-point terms, HSE06 was 0.35 eV off on average (16% of their size). That missed our marks, but beat predicting no change between like cases. The others' mean misses were: HISS 0.36 eV (17%), r²SCAN 0.39 eV (18%). At the Si and Ge of a channel, its barriers counted from H₂ in the gas were on average 0.33 eV too low (21%), and its energies to free an H atom 0.48 eV too high (18%). Some of the measured barriers count from H₂ dissolved in the oxide, which could move that first error by 0.1 eV (6%) either way. Those are all in Si, SiGe, SiC or SiO₂, and no other material's, passivant's or step's energy was checked. r²SCAN's anharmonic X–H stretches were on average 2.6% from 12 measured ones, some of them on free surfaces. That failed our check, as it did no better between like cases than predicting no change. Against 10 measured levels of dangling bonds at Si and SiC under SiO₂, HSE06 was 0.58 eV off on average (28% of the gap). That failed our check, as it did no better between like cases than predicting no change. On Si its +1/0 levels were on average 0.31 eV too low (28%), and its 0/−1 levels 0.13 eV too high (12%). On SiC those of a C adatom over a second-layer C, which may not be the measured centre, were 2.01 eV too high (62%). On the hollow site, which was tried afterwards, its +1/0 level was 0.43 eV too low (13%), and its 0/−1 level 0.92 eV too high (28%). Against 46 measured levels of main-group defects in bulk crystals, placed in the middle of such stacks' channels, HSE06 gave a value for 43, and was 0.13 eV off on average (7% of the gap). That missed our marks, but beat predicting no change between like cases. Against 24 measured levels of transition metals placed likewise, HSE06 was 0.18 eV off on average (13% of the gap). That passed our check. Against 9 measured levels in insulators, which are less surely assigned, HSE06 gave a value for 7, and was 0.54 eV off on average (8% of the insulator's calculated gap), mostly too low. That missed our marks, but beat predicting no change between like cases. Against 36 measured valence offsets at insulators, HSE06 was 0.73 eV off on average (36% of their size), mostly too low. That missed our marks, but beat predicting no change between like cases. HSE06's isotropic hyperfine couplings were a median of 22% from 9 measured ones. That missed our marks, but beat predicting no change between like cases. For Si₃N₄ on the polar faces of GaN, the HSE06 barrier for holes from amorphous Si₃N₄ into GaN, at its (0001) face, is 0.10 eV (23%) over the median of 4 laboratories' measurements, which span 1.6 eV. For Si₃N₄ on the polar faces of GaN, the HSE06 barrier for holes from GaN into amorphous Si₃N₄, at its (000-1) face, is 0.51 eV (11% of the latter layer's calculated gap) under the median of 2 laboratories' measurements. At the nitride's K centre (a dangling bond on Si with three N behind it), HSE06 had the neutral's spin on that Si, as measured, at 6 of 6 sites, and the measured negative U at 2 of 6 sites (with no value at 1). The mean of its two levels was 1.22 eV too low (27% of the gap). This is no independent check. "], "members": [{"member": "F", "note": "Bare: In charge 0 the atoms ended in different forms in HSE06 and r²SCAN, so part of their difference is one of structure. Bare: In HSE06's charge +1, 0 and −1 one of the stack's own H atoms has left its bond (N153–H154), which makes another defect. Its energy and levels include that reaction. With the passivant: In HSE06's charge +2 and +1 one of the stack's own H atoms has left its bond (N153–H154), which makes another defect. Its energy and levels include that reaction.", "HSE06": 1.54, "HISS": 1.97, "TASK": 1.1, "r²SCAN": 0.96}, {"member": "H", "note": "In HSE06's charge +2 the passivant has left the vacancy's neighbours, and bonds only to N276. That charge's energies and levels are those of the open vacancy with the passivant beside it. In HSE06's charge +1 the passivant has left the vacancy's neighbours, and bonds only to N291. The stack's own H159 lies within 1.2 Å of the vacant site, so that charge's energies and levels aren't those of an open vacancy. In HSE06's charge 0 the passivant has left the vacancy's neighbours, and bonds only to N291. The stack's own H159 lies within 1.2 Å of the vacant site, so that charge's energies and levels aren't those of an open vacancy. Bare: In charge 0 the atoms ended in different forms in HSE06 and r²SCAN, so part of their difference is one of structure. Bare: In HSE06's charge +1, 0 and −1 one of the stack's own H atoms has left its bond (N153–H154), which makes another defect. Its energy and levels include that reaction. With the passivant: In charge +2 the atoms ended in different forms in HSE06 and r²SCAN, so part of their difference is one of structure. With the passivant: In HSE06's charge +2, +1 and 0 one of the stack's own H atoms has left its bond (N153–H154, Ga136–H159 and N185–H186), which makes another defect. Its energy and levels include that reaction."}]}]}